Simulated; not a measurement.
{"formula": "Sm4Si2O7S3", "space_group": "I4_1/amd", "property": "effective masses", "method": {"name": "r²SCAN without spin–orbit coupling or phonons, as the bare bands' conductivity masses, averaged over each edge's carriers at 300 K", "program": "Our DFT code and BoltzTraP2 26.3.1"}, "notes": ["A carrier's mass is the harmonic mean over directions.", "The distance to the next band is the least at one k-point, among the states within 0.1 eV of the edge.", "A density-of-states mass gives the effective density of states at 300 K, and can lie under the conductivity mass where a band isn't parabolic.", "Real 4f levels, which are left out, can lie within the gap, and then take the place of a band edge.", "Coordinates of k are in the reciprocal axes of the conventional cell.", "The remaining notes are on the crystal's structure and ground state.", "Sm is calculated as trivalent, with its 4f electrons held in the core, so their moment and levels are left out. Its PAW file is pslibrary's, regenerated with an added f projector that was set by agreement with VASP.", "Sm's empty 4f level may really lie below the conduction band, and narrow the gap.", "The gap in r²SCAN is usually too narrow, unless a real 4f level lies inside it."], "caution": "Some of these results are doubtful; see the notes after them.", "structure": {"origin_choice": 2, "cell": {"a": 11.843, "c": 13.957}, "sites": [["Sm", "16g", 0.1717, 0.4217, 0.875], ["Sm", "16h", 0, 0.0129, 0.3418], ["Si", "16h", 0, 0.1253, 0.097], ["O", "8e", 0, 0.25, 0.1465], ["O", "16h", 0, 0.0208, 0.174], ["O", "32i", 0.1202, 0.1091, 0.0427], ["S", "4a", 0, 0.75, 0.125], ["S", "4b", 0, 0.25, 0.375], ["S", "16f", 0.3521, 0, 0]], "relaxed_in": "r²SCAN", "starting_structure": "a measured one from the Crystallography Open Database"}, "values": {"electron_mass_mₑ": 1.9, "electron_masses_by_direction_mₑ": {"in the ab plane": 2.9, "along c": 1.1}, "electron_density_of_states_mass_mₑ": 2.5, "effective_density_of_conduction_states_at_300_K_per_cm3": 9.8e+19, "conduction_bottom_at": "Γ", "distance_to_the_next_conduction_band_eV": 0.12, "hole_mass_mₑ": 11, "hole_masses_by_direction_mₑ": {"in the ab plane": 18, "along c": 6.4}, "hole_density_of_states_mass_mₑ": 8.9, "effective_density_of_valence_states_at_300_K_per_cm3": 6.6e+20, "valence_top_at": "near k = (0, 0, 0.64)", "distance_to_the_next_valence_band_eV": 0.0}, "ground_state": {"method": "r²SCAN", "program": "our DFT code", "energy_above_hull_meV_per_atom": 0, "magnetic_order_without_4f_moments": "none"}, "notes_on_the_results": {"notes": ["The valence band comes within 0.02 eV of its top at Γ too."], "on_the_method": {"known_error": "We have no test on bands as narrow as its holes', whose masses depend strongly on the functional, and whose real carriers often hop as small polarons."}}, "run_times": {"this_property": ["Our DFT code, r²SCAN single point with band energies, 6 runs (64 atoms, 16 k-points): from 11 s (bands at 1 k-point) to 4.6 min (bands at 320 k-points) on 16 vCPUs (AMD EPYC), summing to 10 min.", "BoltzTraP2, band interpolation and Boltzmann transport (64 atoms, 8 bands, 139 irreducible k-points): 3 s on 4 vCPUs (AMD EPYC).", "Together these used 2.8 vCPU-hours."]}}